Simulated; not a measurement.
{"reaction": "[Sn(C₅H₇O₂)(H₂O)₂]⁺ ⇌ [Sn(C₅H₇O₂)(OH)(H₂O)] + H⁺", "what": "Loss of a proton from Sn(II) with 1 × acetylacetonate, at a net charge of +1", "ligand": {"name": "acetylacetonate", "as_a_neutral_molecule": "C₅H₈O₂", "SMILES_without_its_movable_protons,_and_with_its_donors_numbered": "CC(=[O:1])[CH-:3]C(C)=[O:2]"}, "about": "An equilibrium in water at 25 °C and infinite dilution, of the sort that decides what wet etches, cleans and polishes dissolve and keep in solution. A complex here has one central atom, and is given in its lowest form found, with whatever number of bound waters that has. Ions and ligands are crossed to fill series, so many of these species would really precipitate, polymerise or react further, or form too slowly to be seen, and none of that is considered.", "series": ["Loss of a proton from M(II) with 1 × acetylacetonate, at a net charge of +1", "Loss of a proton from Sn(II) with 1 × L, at a net charge of +1", "Loss of a proton from Sn(II) with n × acetylacetonate, at a net charge of +2 − n", "Loss of a proton from Sn(II) with 1 × acetylacetonate, at a net charge of q"], "method": {"solvent": "There are two models of the water, both inside a continuum. The fuller one gives each solute 12 explicit outer waters, beyond any that are bound to its centre. The other has no outer waters. The continuum has no hydrogen bonds, and hydrates small or highly charged ions too weakly, so without outer waters a reaction that neutralises charge is often too favourable by many powers of ten.", "structures": "The learned potential OrbMol-v2, with a cheap continuum and corrections from DFT, searched the number of bound waters, the donors, the protons' places, the shape and the conformation. The lowest forms were then relaxed in B3LYP-D4 by PySCF, in C-PCM water with SMD's radii, with def2-SVP on H to F, def2-TZVP on heavier atoms (less the main groups' f functions), and diffuse functions on N, chalcogens and halogens. They were ranked by their free energy in ωB97M-V, the main method, less 8 kJ/mol for each bound water, which is our estimate of its gain from outer waters. The lowest was given outer waters, as were any close second and any likely form with one or two more bound waters, which may last only among outer ones. The lowest of those was then taken, by that method and the potential's vibrations, or by DFT's own where those were in doubt. It's used in every method. The model with no outer waters uses the form from which that cluster was begun, which needn't be its own lowest. Except under its clusters, a species is described below as it is with no outer waters.", "outer_waters": "The learned potential searched about 250 arrangements of the outer waters on that form, and B3LYP-D4 relaxed the whole of the likeliest cluster in which the solute keeps its protons and ligands. Its vibrations are from one-sided differences of DFT's forces, less the potential's estimate of their anharmonic error. A solute X has the chemical potential of X(H₂O)₁₂, less that of (H₂O)₁₂ at a twelfth of the liquid's concentration. One minimum so stands for the liquid's many arrangements. Bound waters may come off as it relaxes, which leaves more than 12 outer ones, and those further ones are subtracted at water's own chemical potential. The solute's conformation isn't searched again among the waters, so it may keep an inner hydrogen bond that they would really open. A free ligand, or an ion with only water's ligands, usually has the mean of two or three independent searches. Any CCSD(T) value with outer waters is ωB97M-V's, plus what CCSD(T) changes in the reaction without them, in which each proton is for this counted as H₃O⁺ less H₂O. There is none if a species has another form among the waters.", "free_energies": "All methods share the terms for nuclear motion: a rigid rotor with B3LYP-D4's unscaled harmonic vibrations, from differences of its forces, with Grimme's free-rotor entropy for modes under about 100 cm⁻¹. Small imaginary wavenumbers, which waters' nearly free turns often give, count as real. The terms include the spin's multiplicity and the symmetry number, which for a complex and its clusters is that of its donors on the nearest ideal polyhedron, halved if it's chiral and its ligand isn't. A linear complex has the whole molecule's, if that is larger. Other forms, conformers and orbital degeneracy aren't counted. Solutes are at 1 mol/L, and water is the pure liquid.", "energies": "Final energies are single points by PySCF, in the def2-TZVPD basis with density fitting, in SMD's continuum of water at 25 °C, with SMD18's radii for Br and I and at least 2 Å for each metal. Elements past Kr have def2's scalar-relativistic core potentials, and there is no other relativity, no spin–orbit coupling and no counterpoise correction. The second continuum is C-PCM, with 1.2 times the van der Waals radii (1.32 Å for H, and at least 2.4 Å for metals) and no surface tensions. The values in a vacuum are on the same structures. There most ions with two or more negative charges don't bind their last electrons, which only the basis holds in. CCSD(T) is a composite estimate of its basis limit in a vacuum, with ωB97M-V's solvation energy added: Hartree–Fock in quadruple zeta, MP2's correlation extrapolated from triple and quadruple zeta (both by PySCF), and Psi4's DLPNO-CCSD(T) less its local MP2 in triple zeta, with its normal cut-offs, but for a tight one on pairs and looser ones on triples. The bases are jun-cc-pV(n+d)Z for H, B to F and Al to Cl, cc-pwCVnZ for the d block, and aug-cc-pwCVnZ less its highest diffuse shell for the heavier p block, with core potentials from Cu on. The d block's outer cores and the heavier p block's d shells are correlated, and other cores are frozen. On 14 small reactions of ours, the local approximation was 0.014 eV (0.6% of their mean size) from canonical CCSD(T) on average, and at most 0.04 eV (3%), and bound every complex a little too weakly.", "water": "With outer waters, a water molecule's chemical potential is the step from (H₂O)₁₂ to (H₂O)₁₃, by the means of about 16 searches of each. Without them, it's that of one molecule in the continuum, at 55.34 mol/L.", "protons": "With outer waters, the proton's chemical potential is calculated, as the step from (H₂O)₁₂ to H⁺(H₂O)₁₂. Without them it isn't calculated: its hydration free energy is −1112.5 kJ/mol, which Tissandier and colleagues derived from measurements (as given by Kelly, Cramer and Truhlar, J. Phys. Chem. B 111, 408).", "properties": "Charges, spins and Wiberg's bond orders are of ωB97M-V's orbitals in SMD, in intrinsic atomic orbitals that are built on the free atoms' Hartree–Fock orbitals. The frontier levels are that calculation's too, where the lowest empty one is often a diffuse state, and the dipole is about the centre of mass.", "tests": "Of 464 species that were searched again with twice the starts, 13 came out over 14 kJ/mol lower with outer waters, which is 2.5 powers of ten in a constant, and 13 as much higher. The largest fall was 25 kJ/mol. Of 925 searches of outer waters on ions that had several, 1 ended over 25 kJ/mol above their middle one, or the lower of two. Such a stray is left out, but wouldn't be noticed in a complex with a ligand, which nearly always has only one. In 189 reactions with no outer waters, ωB97M-V/def2-QZVPPD was 2.9 kJ/mol from the main method on average (4.2% of their free energies' mean size). In 189 reactions with no outer waters, ωB97M-V by Psi4 was 0.9 kJ/mol from the main method on average (1.3% of their free energies' mean size).", "runs": "The runs below include those on rival forms, whose warnings needn't apply to the forms that are used."}, "results": [{"model": "with 12 outer waters", "equation": "[Sn(C₅H₇O₂)(H₂O)₂]⁺ ⇌ [Sn(C₅H₇O₂)(OH)(H₂O)] + H⁺", "known_error": "Against 183 pKa values of complexes and oxoacids that were measured, or follow from measured constants, ωB97M-V's values with 12 outer waters were 1.6 powers of ten off on average (26% of their mean size), with a mean error of −0.3. The other methods' average misses were: PBE0-D3(BJ) 2.2, r²SCAN-D4 2.6, CCSD(T) 2.1 (on 81). Between like-charged cases that differ only in the ion or the ligand, the 1548 changes were off by 55% of their measured mean size, and 90% of the 1221 of a power of ten or more had the right sign. Within one oxidation state, the 563 changes were off by 80% of their measured mean size, and 85% of the 362 of a power of ten or more had the right sign. The check of ωB97M-V, whose marks were 2 powers of ten, 50% and 85%, was missed. For the 50 with this case's charges, the mean error was −0.1, with a standard deviation of 2.5. For the 5 with this ion, the mean error was −0.6, with a standard deviation of 1.8. Too few have this ligand to give an error for those.", "scatter": "Independent searches of one solute's outer waters scatter by about 6 kJ/mol, which here is a standard deviation of about 1.4 in the value.", "pKa": {"ωB97M-V": 2.9, "PBE0-D3(BJ)": 2.1, "r²SCAN-D4": 0.1, "CCSD(T)": 2.4}, "agreement": "The 4 methods agree in sign, and span 2.8, or 97% of ωB97M-V's value. They share the structures and the model of the water, whose errors aren't in that spread."}, {"model": "with no outer waters", "equation": "[Sn(C₅H₇O₂)(H₂O)₂]⁺ ⇌ [Sn(C₅H₇O₂)(OH)(H₂O)] + H⁺", "known_error": "Against 184 pKa values of complexes and oxoacids that were measured, or follow from measured constants, ωB97M-V's values with no outer waters were 3.7 powers of ten off on average (61% of their mean size), with a mean error of −1.6. The other methods' average misses were: PBE0-D3(BJ) 3.7, r²SCAN-D4 3.6, LC-ωPBE-D3(BJ) 3.8, CCSD(T) 4.3 (on 98). Between like-charged cases that differ only in the ion or the ligand, the 1583 changes were off by 91% of their measured mean size, and 87% of the 1256 of a power of ten or more had the right sign. Within one oxidation state, the 564 changes were off by 118% of their measured mean size, and 85% of the 363 of a power of ten or more had the right sign. The check of ωB97M-V, whose marks were 2 powers of ten, 50% and 85%, was missed. For the 50 with this case's charges, the mean error was −2.6, with a standard deviation of 3.1. For the 5 with this ion, the mean error was −3.4, with a standard deviation of 1.6. Too few have this ligand to give an error for those.", "pKa": {"ωB97M-V": 3.6, "PBE0-D3(BJ)": 6.2, "r²SCAN-D4": 4.3, "LC-ωPBE-D3(BJ)": 6.2, "CCSD(T)": 4.8}, "agreement": "The 5 methods agree in sign, and span 2.6, or 72% of ωB97M-V's value. They share the structures and the model of the water, whose errors aren't in that spread.", "in_another_continuum": {"ωB97M-V in C-PCM": 0.8}}], "free_energy's_parts_kJ_per_mol": {"ωB97M-V energy in a vacuum": 994.9, "ωB97M-V SMD solvation": 188.9, "the protons' cited hydration": -1112.5, "B3LYP-D4 nuclear motion, with spin and symmetry": -50.9, "total with no outer waters": 20.4, "ωB97M-V change to the model with outer waters": -4.0, "total with 12 outer waters": 16.4}, "species": [{"species": "[Sn(C₅H₇O₂)(H₂O)₂]⁺", "spin": "singlet", "coordination_number": 4, "shape": "distorted seesaw", "opposite_each_other": ["H₂O and H₂O"], "bonds_to_the_centre": [{"donor": "carbonyl O of C₅H₇O₂", "B3LYP-D4_lengths_Å": [2.163, 2.168], "ωB97M-V_bond_orders": [0.46, 0.46]}, {"donor": "H₂O", "B3LYP-D4_lengths_Å": [2.529, 2.532], "ωB97M-V_bond_orders": [0.23, 0.23]}], "ωB97M-V_charges_e": {"Sn": 1.19, "C₅H₇O₂": -0.44, "H₂O, on average": 0.13}, "most_positive_proton": {"on": "O", "ωB97M-V_charge_e": 0.429, "B3LYP-D4_bond_length_Å": 0.972}, "ωB97M-V_levels_eV": {"highest filled": -9.267, "lowest empty": 0.322}, "ωB97M-V_dipole_D": 3.83, "ωB97M-V_SMD_solvation_energy_kJ_per_mol": -256.3, "CCSD_T1_diagnostic": 0.0157, "B3LYP-D4_zero_point_energy_kJ_per_mol": 416.4, "symmetry_number": 2, "searched": {"relaxations by the learned potential": 220, "constitutions ranked by DFT": 27, "forms that DFT began to relax": 9}, "other_forms": [{"form": "[Sn(C₅H₇O₂)(H₂O)₃]⁺", "spin": "singlet", "shape": "square pyramidal", "donors": {"carbonyl O of C₅H₇O₂": 2, "H₂O": 3}, "free_energy_above_it_with_no_outer_waters_kJ_per_mol": {"ωB97M-V": 15.9, "PBE0-D3(BJ)": 16.8, "r²SCAN-D4": 13.8, "LC-ωPBE-D3(BJ)": 20.6}}, {"form": "[Sn(C₅H₇O₂)(H₂O)]⁺", "spin": "singlet", "shape": "trigonal pyramidal", "donors": {"carbonyl O of C₅H₇O₂": 2, "H₂O": 1}, "free_energy_above_it_with_no_outer_waters_kJ_per_mol": {"ωB97M-V": 4.5, "PBE0-D3(BJ)": 3.3, "r²SCAN-D4": 6.3, "LC-ωPBE-D3(BJ)": 2.1}}], "B3LYP-D4_harmonic_wavenumbers_cm⁻¹": "17 31 49 62 78 83 91 100 135 165 167 183 196 227 236 255 394 407 417 427 487 507 565 568 672 676 824 950 964 1026 1031 1037 1039 1224 1292 1349 1356 1366 1419 1420 1432 1438 1561 1574 1575 1577 3036 3036 3111 3111 3162 3163 3226 3739 3739 3818 3818", "B3LYP-D4_atoms_Å": "Sn 0.000 0.000 0.000; C 2.385 -3.720 -0.744; C 1.950 -2.464 -0.047; O 0.988 -1.827 -0.621; C 2.588 -2.069 1.141; C 2.316 -0.923 1.908; C 3.114 -0.652 3.150; O 1.412 -0.045 1.638; H 3.204 -4.226 -0.218; H 1.523 -4.401 -0.830; H 2.703 -3.470 -1.769; H 3.386 -2.716 1.501; H 3.596 0.335 3.059; H 2.429 -0.598 4.012; H 3.876 -1.419 3.332; O 2.066 1.011 -1.051; O -1.090 -1.617 1.614; H 1.978 1.138 -2.010; H 2.843 0.436 -0.943; H -0.481 -2.330 1.871; H -1.865 -2.069 1.239", "forms_compared_with_outer_waters": {"about": "Each is from its own search, and as DFT left it. Their free energies are by ωB97M-V and the learned potential's vibrations, and are unsure by about 10 kJ/mol. ", "forms": [{"form": "[Sn(C₅H₇O₂)(H₂O)₂]⁺", "spin": "singlet", "shape": "seesaw", "donors": {"carbonyl O of C₅H₇O₂": 2, "H₂O": 2}, "free_energy_kJ_per_mol": 0}, {"form": "[Sn(C₅H₇O₂)(H₂O)₃]⁺", "spin": "singlet", "shape": "square pyramidal", "donors": {"carbonyl O of C₅H₇O₂": 2, "H₂O": 3}, "free_energy_kJ_per_mol": 4}]}, "its_clusters_with_outer_waters": [{"hydrogen_bonds_given_to_the_outer_waters": 4, "hydrogen_bonds_taken_from_them": 3, "ωB97M-V_charge_on_them_e": 0.18, "B3LYP-D4_bonds_to_the_centre_Å": {"carbonyl O of C₅H₇O₂": [2.19, 2.197], "H₂O": [2.505, 2.52]}, "ωB97M-V_chemical_potential_less_that_with_no_outer_waters_kJ_per_mol": 14.7}], "the_first_cluster's_B3LYP-D4_atoms_Å": "Sn 0.000 0.000 0.000; C 2.199 -3.792 -1.068; C 1.880 -2.548 -0.293; O 0.949 -1.814 -0.798; C 2.585 -2.258 0.886; C 2.437 -1.125 1.701; C 3.321 -0.942 2.899; O 1.582 -0.181 1.504; H 3.014 -4.369 -0.613; H 1.293 -4.418 -1.130; H 2.471 -3.514 -2.099; H 3.349 -2.974 1.184; H 3.888 -0.004 2.781; H 2.693 -0.830 3.797; H 4.018 -1.778 3.034; O 1.857 1.096 -1.305; O -1.007 -1.761 1.470; H 1.539 1.132 -2.249; H 2.735 0.628 -1.306; H -1.475 -1.237 2.179; H -1.726 -2.159 0.922; O 2.547 3.236 0.238; H 2.223 2.571 -0.419; H 2.503 4.099 -0.201; O -2.236 -0.180 3.273; H -3.166 -0.171 2.946; H -1.882 0.711 3.034; O 0.817 1.055 -3.781; H 0.651 1.915 -4.195; H -0.080 0.653 -3.641; O -1.136 -2.659 -2.438; H -1.813 -2.742 -1.728; H -0.304 -2.491 -1.945; O 1.450 2.337 2.631; H 1.589 1.392 2.399; H 1.798 2.805 1.840; O 4.908 1.908 0.800; H 5.688 2.451 0.610; H 4.135 2.498 0.629; O 4.330 0.015 -1.103; H 4.871 0.182 -1.889; H 4.644 0.671 -0.431; O -1.280 2.323 2.548; H -0.288 2.364 2.558; H -1.525 2.476 1.623; O -1.603 -0.130 -3.351; H -2.083 0.300 -2.626; H -1.451 -1.059 -3.034; O -2.936 -2.577 -0.322; H -3.638 -3.219 -0.140; H -3.383 -1.704 -0.429; O -4.793 -0.136 2.176; H -5.258 -0.980 2.286; H -4.562 -0.097 1.221; O -3.922 -0.008 -0.478; H -4.542 0.252 -1.178; H -3.186 0.624 -0.543"}, {"species": "[Sn(C₅H₇O₂)(OH)(H₂O)]", "spin": "singlet", "coordination_number": 4, "shape": "distorted seesaw", "bonds_to_the_centre": [{"donor": "carbonyl O of C₅H₇O₂", "B3LYP-D4_lengths_Å": [2.226, 2.242], "ωB97M-V_bond_orders": [0.4, 0.38]}, {"donor": "OH", "B3LYP-D4_lengths_Å": [2.092], "ωB97M-V_bond_orders": [0.63]}, {"donor": "H₂O", "B3LYP-D4_lengths_Å": [2.823], "ωB97M-V_bond_orders": [0.12]}], "ωB97M-V_charges_e": {"Sn": 1.08, "C₅H₇O₂": -0.51, "H₂O": 0.06, "OH": -0.62}, "most_positive_proton": {"on": "O", "ωB97M-V_charge_e": 0.417, "B3LYP-D4_bond_length_Å": 0.97}, "ωB97M-V_levels_eV": {"highest filled": -8.863, "lowest empty": 0.611}, "ωB97M-V_dipole_D": 5.45, "ωB97M-V_SMD_solvation_energy_kJ_per_mol": -67.4, "CCSD_T1_diagnostic": 0.0169, "B3LYP-D4_zero_point_energy_kJ_per_mol": 384.3, "symmetry_number": 0.5, "searched": {"relaxations by the learned potential": 220, "constitutions ranked by DFT": 21, "forms that DFT began to relax": 9}, "other_forms": [{"form": "[Sn(C₅H₇O₂)(OH)]", "spin": "singlet", "shape": "trigonal pyramidal", "donors": {"carbonyl O of C₅H₇O₂": 2, "OH": 1}, "free_energy_above_it_with_no_outer_waters_kJ_per_mol": {"ωB97M-V": -9.8, "PBE0-D3(BJ)": -10.9, "r²SCAN-D4": -8.0, "LC-ωPBE-D3(BJ)": -13.1}}], "B3LYP-D4_harmonic_wavenumbers_cm⁻¹": "46i 44 51 91 93 107 111 146 166 168 176 179 207 209 243 296 374 405 420 454 551 571 665 678 746 812 951 959 1026 1029 1037 1037 1221 1288 1354 1358 1371 1422 1423 1432 1441 1556 1572 1586 3034 3034 3109 3110 3157 3157 3220 3735 3792 3826", "B3LYP-D4_atoms_Å": "Sn 0.000 0.000 0.000; C -2.711 1.127 3.488; C -2.048 1.261 2.144; O -1.376 0.241 1.754; C -2.206 2.454 1.412; C -1.694 2.725 0.133; C -2.007 4.041 -0.525; O -0.962 1.927 -0.561; H -1.939 0.942 4.253; H -3.374 0.247 3.478; H -3.289 2.019 3.762; H -2.810 3.234 1.873; H -2.641 4.682 0.100; H -1.063 4.564 -0.750; H -2.510 3.854 -1.488; O 1.410 1.323 -2.057; O 1.359 1.045 1.199; H 0.744 2.032 -2.066; H 2.264 0.950 0.863; H 1.281 0.859 -2.900", "forms_compared_with_outer_waters": {"about": "Each is from its own search, and as DFT left it. Their free energies are by ωB97M-V and the learned potential's vibrations, and are unsure by about 10 kJ/mol. ", "forms": [{"form": "[Sn(C₅H₇O₂)(OH)(H₂O)]", "spin": "singlet", "shape": "seesaw", "donors": {"carbonyl O of C₅H₇O₂": 2, "H₂O": 1, "OH": 1}, "free_energy_kJ_per_mol": 0}, {"form": "[Sn(C₅H₇O₂)(OH)]", "spin": "singlet", "shape": "trigonal pyramidal", "donors": {"carbonyl O of C₅H₇O₂": 2, "OH": 1}, "free_energy_kJ_per_mol": 12}]}, "its_clusters_with_outer_waters": [{"hydrogen_bonds_given_to_the_outer_waters": 3, "hydrogen_bonds_taken_from_them": 5, "ωB97M-V_charge_on_them_e": -0.17, "B3LYP-D4_bonds_to_the_centre_Å": {"carbonyl O of C₅H₇O₂": [2.228, 2.303], "OH": [2.092], "H₂O": [2.761]}, "ωB97M-V_chemical_potential_less_that_with_no_outer_waters_kJ_per_mol": 3.6}], "the_first_cluster's_B3LYP-D4_atoms_Å": "Sn 0.000 0.000 0.000; C -2.806 0.979 3.510; C -2.153 1.140 2.167; O -1.532 0.114 1.716; C -2.257 2.369 1.488; C -1.772 2.669 0.208; C -2.052 4.021 -0.386; O -1.094 1.864 -0.542; H -2.028 0.769 4.262; H -3.477 0.105 3.486; H -3.370 1.870 3.811; H -2.812 3.159 1.992; H -2.615 4.665 0.300; H -1.098 4.504 -0.650; H -2.622 3.898 -1.322; O 1.896 0.756 -1.859; O 1.148 1.221 1.251; H 1.973 1.739 -1.929; H 2.087 0.935 1.309; H 1.459 0.481 -2.700; O 4.168 3.395 1.888; H 3.899 3.229 2.833; H 4.964 3.944 1.928; O 3.676 -0.093 4.054; H 4.406 -0.655 4.354; H 3.817 0.040 3.084; O 1.683 3.783 0.624; H 1.394 2.851 0.826; H 2.578 3.821 1.024; O 3.264 2.711 4.349; H 3.561 1.779 4.405; H 2.296 2.616 4.154; O 0.642 2.137 3.744; H 0.764 1.824 2.809; H 0.666 1.299 4.260; O 1.922 3.502 -2.026; H 1.867 3.699 -1.047; H 2.715 3.954 -2.350; O 0.418 0.330 -4.160; H -0.254 -0.358 -4.040; H -0.023 1.173 -3.880; O -0.662 -1.870 3.412; H -1.039 -1.190 2.805; H -0.204 -2.495 2.830; O 3.898 0.647 1.456; H 4.160 1.594 1.456; H 4.120 0.279 0.566; O 4.200 -0.414 -1.040; H 4.938 -0.093 -1.579; H 3.390 0.006 -1.429; O 1.037 -0.329 4.986; H 1.954 -0.372 4.638; H 0.501 -0.930 4.418; O -0.523 2.683 -3.143; H 0.335 3.104 -2.923; H -0.830 2.373 -2.260"}], "run_times": ["a search by a learned potential (OrbMol-v2, with a cheap continuum), with single points and forces by B3LYP-D4 in C-PCM water in PySCF, 2 runs (26 to 27 atoms): 535 to 596 s each on 16 vCPUs (AMD EPYC).", "relaxation of the likeliest forms by B3LYP-D4 in C-PCM water, in PySCF, 2 runs (23 to 24 atoms): 660 to 1,638 s each on 8 vCPUs (AMD EPYC, Intel Xeon).", "a search by a learned potential (OrbMol-v2, with a cheap continuum), with single points by B3LYP-D4 in C-PCM water in PySCF (3 atoms): 18 s on 8 vCPUs (AMD EPYC).", "relaxation of the likeliest forms by B3LYP-D4 in C-PCM water, in PySCF (3 atoms): 17 s on 4 vCPUs (AMD EPYC).", "vibrations by B3LYP-D4 in C-PCM water, in PySCF (3 atoms): 5 s on 4 vCPUs (AMD EPYC).", "def2-TZVPD single points in PySCF, in four functionals in SMD water, and in ωB97M-V also in C-PCM and a vacuum, 9 runs (3 to 24 atoms): 11 to 896 s each on 4 vCPUs (AMD EPYC, Intel Xeon).", "vibrations by B3LYP-D4 in C-PCM water, in PySCF, 5 runs (17 to 24 atoms): 128 to 596 s each on 16 vCPUs (AMD EPYC, Intel Xeon).", "a search of outer waters by a learned potential (OrbMol-v2, with a cheap continuum), 5 runs (53 to 60 atoms): 913 to 1,963 s each on 32 vCPUs (AMD EPYC).", "relaxation with outer waters by B3LYP-D4 in C-PCM water, in PySCF, 5 runs (53 to 60 atoms): 959 to 1,257 s each on 16 vCPUs (AMD EPYC, Intel Xeon).", "def2-TZVPD single points in PySCF, in three functionals in SMD water, 4 runs (56 to 60 atoms): 1,218 to 2,123 s each on 32 vCPUs (AMD EPYC).", "vibrations with outer waters by B3LYP-D4 in C-PCM water, in PySCF, 4 runs (56 to 57 atoms): 2,780 to 5,645 s each on 32 vCPUs (AMD EPYC).", "a search for forms with more bound waters by a learned potential (OrbMol-v2, with a cheap continuum), with single points by B3LYP-D4 in C-PCM water in PySCF (23 atoms): 78 s on 8 vCPUs (AMD EPYC).", "def2-TZVPD single points in PySCF, in three functionals in SMD water (53 atoms): 1,720 s on 16 vCPUs (Intel Xeon)."]}